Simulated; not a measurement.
{"formula": "La8Sb5Te", "space_group": "I-4", "property": "plasma frequency and Fermi velocity", "method": {"name": "r²SCAN+rVV10", "program": "The DFT code and BoltzTraP2 26.3.1", "known_error": "In our tests on 28 metals, its plasma frequencies missed the measured ones by 13% in the median and were mostly too high, most of all in the magnets Fe and FeSn, at 1.7 and 2.6 times the measured."}, "notes": ["BoltzTraP2 interpolated the bands from 186 irreducible k-points. The sums over the Fermi surface are at 300 K, without spin–orbit coupling. The plasma frequency is Drude's, unscreened. All electrons are taken to have one mean free path λ, which isn't calculated. Correlations that make electrons heavier are left out.", "These are the figures of the magnetic order that is given, and can change much with that order."], "caution": "The crystal's structure or ground state is in some doubt; see the notes after the results.", "structure": {"cell": {"a": 9.651, "c": 9.672}, "sites": [["La", "8g", 0.0718, 0.1774, 0.3037], ["La", "8g", 0.0722, 0.3194, 0.9437], ["Sb", "2a", 0, 0, 0], ["Sb", "8g", 0.1251, 0.2499, 0.6239], ["Te", "2c", 0, 0.5, 0.25]], "relaxed_in": "r²SCAN+rVV10", "starting_structure": "a calculated one from the Alexandria database"}, "values": {"plasma_frequency_eV": 1.87, "rms_fermi_velocity_1e5_m_per_s": 2.02, "resistivity_times_mean_free_path_1e-16_ohm_m2": 29.8, "lowest_plasma_frequency_eV": 1.84, "highest_plasma_frequency_eV": 1.93, "resistivity_times_mean_free_path_along_best_axis_1e-16_ohm_m2": 27.9, "resistivity_times_mean_free_path_along_worst_axis_1e-16_ohm_m2": 30.9, "spin_polarisation_of_current_percent": -12}, "ground_state": {"method": "r²SCAN+rVV10", "program": "dft", "energy_above_hull_meV_per_atom": 29, "magnetic_order": "ferromagnetic", "kind_of_order_is_decided_in_this_method": false}, "notes_on_the_results": {"notes": ["The plasma frequency is 1.84 eV in the ab plane and 1.93 along c, with a root mean square of 1.87.", "The resistivity times λ is 30.9 × 10⁻¹⁶ Ω m² in the ab plane and 27.9 along c, with a harmonic mean of 29.8.", "The mean plasma frequency is 1.24 eV for the majority spin and 1.40 eV for the minority spin, which add in squares. In these sums the two spins have 0.49 and 0.57 states per eV and atom, with root-mean-square velocities of 1.96 and 2.06 × 10⁵ m/s. With one relaxation time, the current's spin polarisation is 12%, in favour of the minority spin.", "The remaining notes are on the crystal's structure and ground state.", "The magnetic order is undecided, since the lowest states are too close to rank with confidence. DFT often gives a metal weak moments that the real one lacks, so this one's may not be real."]}, "run_times": {"this_property": ["r²SCAN+rVV10 single point with band energies, 5 runs (14 atoms, 192 k-points, spin-polarised): from 1.7 min (bands at 32 k-points) to 6.6 min (bands at 320 k-points) on 16 vCPUs (Intel Xeon), summing to 20 min.", "BoltzTraP2, band interpolation and Boltzmann transport, 3 runs (14 atoms, 13 bands): from 3 s (186 irreducible k-points) to 5 s (75 irreducible k-points) on 4 vCPUs (Intel Xeon), summing to 13 s.", "Together these used 5.4 vCPU-hours."]}}